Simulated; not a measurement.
{"formula": "Cs3ReO5", "space_group": "Cmcm", "property": "refractive index and optical absorption", "method": {"name": "r²SCAN by independent particles, moved to HSE06's gap, without excitons, local fields, phonons or spin–orbit coupling", "program": "dft", "known_error": "In our tests on 54 crystals with direct gaps over 1.2 eV, it missed the refractive index measured below the gap by 3% on average, while Abbe numbers were about a quarter too high, and absorption near the edge was often only half the measured."}, "notes": ["If p, d or f levels of Re form a band edge, spin–orbit coupling mixes them, which can brighten a weak or forbidden transition, though not one that parity forbids, and can shrink the spread between polarisations.", "The onsets share the error of HSE06's gap. In our tests on 35 oxides of early transition metals to which it gave over 4 eV, HSE06's gap was always wider than the measured one, mostly an edge of absorption, by 1.0 eV on average.", "The remaining notes are on the crystal's structure and ground state.", "The gap in r²SCAN is typically 20 to 30% too narrow, by our tests."], "values": {"refractive_index_at_long_wavelengths": 1.88, "electronic_permittivity": 3.53, "refractive_index_at_589_nm": 1.93, "refractive_index_at_589_nm_by_polarisation": {"along a": 2.05, "along b": 1.85, "along c": 1.88}, "birefringence_at_long_wavelengths": 0.16, "birefringence_at_589_nm": 0.194, "abbe_number": 23, "onset_of_direct_absorption_at_1_per_μm_eV": 4.22, "onset_above_band_gap_eV": 0.1, "onset_of_direct_absorption_at_10_per_μm_eV": 4.49, "direct_absorption_at_589_nm_per_μm": 0, "efficiency_of_an_ideal_solar_cell_0.5_μm_thick_by_direct_absorption_percent": 0.0}, "structure": {"cell": {"a": 9.739, "b": 8.764, "c": 9.137}, "sites": [["Cs", "4c", 0, 0.1986, 0.25], ["Cs", "8e", 0.2684, 0, 0], ["Re", "4c", 0, 0.7442, 0.25], ["O", "4c", 0, 0.5395, 0.25], ["O", "8f", 0, 0.1587, 0.5772], ["O", "8g", 0.1901, 0.7498, 0.25]], "relaxed_in": "r²SCAN", "starting_structure": "a calculated one from the Materials Cloud three-dimensional crystals database, as copied in the data set Massive Atomic Diversity"}, "ground_state": {"method": "r²SCAN", "program": "dft", "energy_above_hull_meV_per_atom": 0, "magnetic_order": "none"}, "notes_on_the_results": {"notes": ["Every transition is moved up by 1.04 eV, which makes the least direct gap 4.13 eV, as in HSE06. That is also its band gap, to within 0.02 eV.", "The transition across r²SCAN's least direct gap, at Γ, is weak: its Kane energy 2|p|²/m is 0.06 eV, as a mean over polarisations (0.00 along a, 0.00 along b and 0.17 along c). The first transition at that point whose mean Kane energy is 1 eV or more lies 0.83 eV higher.", "Some polarisation reaches 1 per μm at 4.16 eV, and at 4.60 eV all of them do, a spread of 0.44 eV. By axis, it is first reached at 4.60 eV along a, 4.24 eV along b and 4.16 eV along c.", "Up to 11 eV, the mean ε₂, smoothed, has 5 peaks, of which the lowest in energy and the most prominent are 9.8 at 5.2 eV, 2.0 at 6.4 eV, 3.8 at 7.9 eV and 3.6 at 9.4 eV."]}, "run_times": {"this_property": ["HSE06 single point with band energies (18 atoms, 16 k-points, bands at 4 k-points): 25 s on 16 vCPUs (AMD EPYC).", "r²SCAN single point with independent-particle optics, 2 runs (18 atoms, 63 k-points): 24 s (1 k-point for the optics, 44 empty bands) and 8.8 min (84 empty bands) on 4 vCPUs (AMD EPYC).", "Together these used 43 vCPU-minutes."]}}